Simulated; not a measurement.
{"formula": "Sr2IrPdIn4", "space_group": "Amm2", "property": "electric field gradients and quadrupole couplings", "method": {"name": "r²SCAN", "program": "our DFT code", "known_error": "These runs use's own PAW data, which differ from the ground state's."}, "notes": ["The gradients are for atoms at rest. Vzz is the tensor's principal value of largest size. A coupling is the size of eQVzz/h, for the isotope's tabulated quadrupole moment Q (Stone, IAEA, INDC(NDS)-0833, 2021). A site's number counts its element's sites in the structure's order.", "Spin–orbit coupling is left out, which can move the gradients at and beside Ir and In. In our tests it moved some heavy elements' by next to nothing, and Bi's in Bi₂Se₃ by over half."], "caution": "Some of these results are doubtful; see the notes after them.", "structure": {"cell": {"a": 7.949, "b": 4.485, "c": 10.986}, "sites": [["Sr", "2a", 0, 0, 0], ["Sr", "2b", 0.5, 0, 0.1179], ["Ir", "2a", 0, 0, 0.2779], ["Pd", "2b", 0.5, 0, 0.8403], ["In", "4c", 0.1926, 0, 0.7161], ["In", "4c", 0.3021, 0, 0.4034]], "relaxed_in": "r²SCAN", "starting_structure": "a calculated one from the Open Quantum Materials Database"}, "values": {"sites": {"Sr1": {"Vzz_1e21_V_per_m2": -7.32, "asymmetry": 0.96, "isotope": "87Sr", "quadrupole_coupling_size_MHz": 54.0, "highest_NQR_line_MHz": 8.29}, "Sr2": {"Vzz_1e21_V_per_m2": 4.92, "asymmetry": 0.6, "isotope": "87Sr", "quadrupole_coupling_size_MHz": 36.3, "highest_NQR_line_MHz": 5.87}, "Ir": {"Vzz_1e21_V_per_m2": 16.2, "asymmetry": 0.23, "Vzz_axis": "along c (towards a neighbouring Sr)", "isotope": "191Ir", "quadrupole_coupling_size_MHz": 320, "highest_NQR_line_MHz": 161}, "Pd": {"Vzz_1e21_V_per_m2": 7.26, "asymmetry": 0.17, "isotope": "105Pd", "quadrupole_coupling_size_MHz": 116, "highest_NQR_line_MHz": 34.6}, "In1": {"Vzz_1e21_V_per_m2": 11.6, "asymmetry": 0.35, "isotope": "115In", "quadrupole_coupling_size_MHz": 217, "highest_NQR_line_MHz": 35.9}, "In2": {"Vzz_1e21_V_per_m2": 9.87, "asymmetry": 0.8, "isotope": "115In", "quadrupole_coupling_size_MHz": 184, "highest_NQR_line_MHz": 29.1}}}, "ground_state": {"method": "r²SCAN", "program": "our DFT code", "energy_above_hull_meV_per_atom": 1, "magnetic_order": "none"}, "notes_on_the_results": {"notes": ["By Löwdin's projections in our DFT code, Ir's d orbitals hold 8.27 electrons, and dxy + dx²−y² − (dxz + dyz)/2 − dz² is −0.13, with z along the axis of Vzz. These counts move charge from anions to cations, so they compare only between sites with like neighbours, and to about 0.03 electron. A positive imbalance makes Vzz more positive, but uneven p orbitals, which aren't counted, often outweigh it.", "The gradient at Pd is what is left of large parts that cancel. In our repeats of gradients over 0.3 × 10²¹ V/m² that passed our other checks, our DFT code's and VASP's sizes differed by over a quarter at 3 of 36 sites of Pd.", "The gradient at Ir is less sure than the known error says.", "At Sr1, Sr2, Pd, In1 and In2, a coarser mesh of k-points may change the gradient by up to a quarter, or by 0.04 × 10²¹ V/m² where it is small.", "Where the asymmetry is near 1, Vzz's sign and axis say little."]}, "run_times": {"this_property": ["Our DFT code, r²SCAN single point with electric field gradients (8 atoms, 2,160 k-points): 3.8 min on 4 vCPUs (Intel Xeon).", "Our DFT code, r²SCAN single point with electric field gradients on a coarser k-mesh as a check (8 atoms, 960 k-points): 86 s on 4 vCPUs (Intel Xeon).", "Our DFT code, r²SCAN single point (8 atoms, 480 k-points): 48 s on 4 vCPUs (AMD EPYC).", "Together these used 24 vCPU-minutes."]}}